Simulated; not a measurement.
{"formula": "K3Cr(OH)6", "space_group": "R-3c", "property": "effective masses", "method": {"name": "r²SCAN+U without spin–orbit coupling or phonons, as the bare bands' conductivity masses, averaged over each edge's carriers at 300 K", "program": "The DFT code and BoltzTraP2 26.3.1"}, "notes": ["A carrier's mass is the harmonic mean over directions.", "The distance to the next band is the least at one k-point, among the states within 0.1 eV of the edge.", "The moments are held in their order, which a real crystal may have lost at 300 K. Another order, even of nearly the same energy, can halve or double a heavy mass.", "These masses can depend strongly on the U, and with the same U two codes differed by a quarter in one of our tests. Real carriers in such a crystal may hop as small polarons, which are left out.", "Coordinates of k are in the reciprocal axes of the conventional cell.", "The remaining notes are on the crystal's structure and ground state.", "In our tests on oxides, the gap in r²SCAN with a U missed measured ones by 0.5 eV on average, and was about as often too wide as too narrow.", "r²SCAN+U can choose the wrong magnetic order, or give one to a crystal that really has none."], "caution": "Some of these results are doubtful; see the notes after them.", "structure": {"cell": {"a": 10.644, "c": 11.082}, "sites": [["K", "18e", 0.3777, 0, 0.25], ["Cr", "6b", 0, 0, 0], ["O", "36f", 0.0127, 0.1595, 0.3934], ["H", "36f", 0.0605, 0.1547, 0.3214]], "relaxed_in": "r²SCAN+U (U = 1 eV on Cr)", "starting_structure": "a calculated one from the Materials Project"}, "values": {"electron_mass_mₑ": 0.59, "electron_masses_by_direction_mₑ": {"in the ab plane": 0.62, "along c": 0.53}, "electron_density_of_states_mass_mₑ": 0.58, "effective_density_of_conduction_states_at_300_K_per_cm3": 1.1e+19, "conduction_bottom_at": "Γ", "distance_to_the_next_conduction_band_of_its_spin_eV": 0.68, "hole_mass_mₑ": 39, "hole_masses_by_direction_mₑ": {"in the ab plane": 35, "along c": 48}, "hole_density_of_states_mass_mₑ": 26, "effective_density_of_valence_states_at_300_K_per_cm3": 3.4e+21, "valence_top_at": "zone-boundary point k = (0, 1, 0.5)", "distance_to_the_next_valence_band_of_its_spin_eV": 0.0}, "ground_state": {"method": "r²SCAN+U", "program": "dft", "energy_above_hull_meV_per_atom": 0, "magnetic_order": "antiferromagnetic"}, "notes_on_the_results": {"notes": ["Two bands of one spin meet at the valence top."], "on_the_method": {"known_error": "We have no test on magnets or on bands as narrow as its holes', whose masses depend strongly on the functional and the U, and whose real carriers often hop as small polarons."}}, "run_times": {"this_property": ["r²SCAN+U single point with band energies, 5 runs (32 atoms, 128 k-points, spin-polarised): from 21 s (bands at 32 k-points) to 57 s (bands at 320 k-points) on 16 vCPUs (AMD EPYC), summing to 3.2 min.", "BoltzTraP2, band interpolation and Boltzmann transport (32 atoms, 8 bands, 156 irreducible k-points): 4 s on 4 vCPUs (Intel Xeon).", "Together these used 51 vCPU-minutes."]}}